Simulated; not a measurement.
{"formula": "UOs4P12", "space_group": "Im-3", "property": "electric field gradients and quadrupole couplings", "method": {"name": "r²SCAN", "program": "dft", "known_error": "These runs use the DFT code's usual PAW data, as the ground state did."}, "notes": ["The gradients are for atoms at rest. Vzz is the tensor's principal value of largest size. A coupling is the size of eQVzz/h, for the isotope's tabulated quadrupole moment Q (Stone, IAEA, INDC(NDS)-0833, 2021).", "Spin–orbit coupling is left out, which can move the gradients at and beside U and Os. In our tests it moved some heavy elements' by next to nothing, and Bi's in Bi₂Se₃ by over half.", "We haven't compared a gradient at Os with measurement, so the known error doesn't cover it.", "The remaining notes are on the crystal's structure and ground state.", "A partly filled 5f shell has several states in r²SCAN, and a calculation can end in one that is up to 0.1 eV per atom above the lowest, with another gap and another ranking of the magnetic orders. In our tests, r²SCAN's volumes for metals with moments on uranium ran from 4% too small to 7% too large.", "DFT can miss strong correlation in the 5f bands of uranium, so the real states at the Fermi level may be quite different.", "r²SCAN can give a metal moments that are too large, or that the real one lacks, and can choose the wrong order."], "caution": "Some of these results are doubtful; see the notes after them.", "values": {"sites": {"U": {"Vzz_1e21_V_per_m2": null}, "Os": {"Vzz_1e21_V_per_m2": 13.3, "asymmetry": 0.12, "Vzz_axis": "along ⟨111⟩", "isotope": "189Os", "quadrupole_coupling_size_MHz": 276, "highest_NQR_line_MHz": 138}, "P": {"Vzz_1e21_V_per_m2": -6.64, "asymmetry": 0.45}}}, "structure": {"cell": {"a": 8.083}, "sites": [["U", "2a", 0, 0, 0], ["Os", "8c", 0.25, 0.25, 0.25], ["P", "24g", 0, 0.143, 0.3544]], "relaxed_in": "r²SCAN", "starting_structure": "a calculated one from the Alexandria database"}, "ground_state": {"method": "r²SCAN", "program": "dft", "energy_above_hull_meV_per_atom": 0, "magnetic_order": "ferromagnetic", "kind_of_order_is_decided_in_this_method": false}, "notes_on_the_results": {"notes": ["In 10²¹ V/m², Vzz comes out as −18.4 (asymmetry 0.79) at U. That isn't given as a value, since the f shell may be partly filled, and this calculation can't be relied on for which of its orbitals are filled.", "At Os, a coarser mesh of k-points changes the gradient by 9%.", "Among the atoms of Os, Vzz lies along 6 different directions.", "At P, a coarser mesh of k-points may change the gradient by up to a quarter, or by 0.04 × 10²¹ V/m² where it is small.", "The gradients are those of the magnetic state, whose order, uneven filling of the orbitals or slight distortion can give a site a gradient or an asymmetry that the structure's symmetry forbids. Where it makes a site's atoms differ, the largest is given. Vzz runs from +11.7 to +13.3 at Os, from −18.4 to +13.4 at U and from −6.64 to −6.27 at P. An NQR line leaves out the hyperfine field of that order, which would split it.", "The remaining notes are on the crystal's structure and ground state.", "The ground state's moments on uranium are the spins alone, without the orbital moments that spin–orbit coupling brings. The real moments on uranium, and their order, may be quite different, and in many such metals they vanish.", "The ground state's bands, in r²SCAN, touch or overlap only slightly, and that functional can close a real gap."]}, "run_times": {"this_property": ["r²SCAN single point with electric field gradients (34 atoms, 240 k-points, spin-polarised): 4.4 min on 16 vCPUs (Intel Xeon).", "r²SCAN single point with electric field gradients on a coarser k-mesh as a check (34 atoms, 100 k-points, spin-polarised): 3.0 min on 16 vCPUs (Intel Xeon).", "Together these used 2.0 vCPU-hours."]}}